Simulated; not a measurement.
{"formula": "La8CoAu2", "space_group": "C2/m", "property": "a calculation that gave no result", "of": {"calculation": "the spins' linear response", "settings": {"transition": "Curie", "functional": "r2SCAN"}}, "method": {"name": "the spins' linear response, for the crystal as relaxed in r²SCAN", "program": "dft"}, "notes": ["The remaining notes are on the crystal's structure and ground state.", "r²SCAN puts the magnetic metals Cr, Fe and Co too low in energy beside many of their compounds, so one that has been made can seem unstable, most of all where that element is among its competing phases.", "r²SCAN can give a metal moments that are too large, or that the real one lacks, and can choose the wrong order."], "structure": {"cell": {"a": 19.367, "b": 3.987, "c": 9.312, "beta": 93.53}, "sites": [["La", "4i", 0.0905, 0, 0.5134], ["La", "4i", 0.1535, 0, 0.9916], ["La", "4i", 0.2766, 0, 0.6621], ["La", "4i", 0.4951, 0, 0.807], ["Co", "2a", 0, 0, 0], ["Au", "4i", 0.3361, 0, 0.2651]], "relaxed_in": "r²SCAN", "starting_structure": "a calculated one from the Alexandria database"}, "ground_state": {"method": "r²SCAN", "program": "dft", "energy_above_hull_meV_per_atom": 48, "magnetic_order": "ferromagnetic", "kind_of_order_is_decided_in_this_method": false}, "notes_on_the_results": {"notes": ["The calculation in r²SCAN gave no ordering temperature. The response couldn't be completed, as happens where a moment dies on the finer mesh or the state is unstable, so there are no values."]}, "run_times": {"this_calculation": ["r²SCAN single point (11 atoms, 40 k-points, spin-polarised, light settings): 39 s on 4 vCPUs (Intel Xeon).", "r²SCAN single point with exchange couplings, stopped by an error (11 atoms, 270 k-points, spin-polarised): 5.4 min on 16 vCPUs (AMD EPYC).", "Together these used 89 vCPU-minutes."]}}